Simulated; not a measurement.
{"formula": "BaCa2Se3", "space_group": "P-3m1", "property": "electric field gradients and quadrupole couplings", "method": {"name": "r²SCAN+rVV10", "program": "dft", "known_error": "In our tests on 74 crystals, 83 quadrupole couplings of various elements lay typically 10% from the measured ones, and within 25% four times in five, though small ones can be far off."}, "notes": ["The gradients are for atoms at rest. Vzz is the tensor's principal value of largest size. A coupling is the size of eQVzz/h, for the isotope's tabulated quadrupole moment Q (Stone, IAEA, INDC(NDS)-0833, 2021). A site's number counts its element's sites in the structure's order.", "The remaining notes are on the crystal's structure and ground state.", "The gap in r²SCAN+rVV10 is typically 20 to 30% too narrow, by our tests."], "values": {"sites": {"Ba": {"Vzz_1e21_V_per_m2": -5.75, "asymmetry": 0.0, "Vzz_axis": "along c", "isotope": "137Ba", "quadrupole_coupling_size_MHz": 32.8, "highest_NQR_line_MHz": 16.4}, "Ca": {"Vzz_1e21_V_per_m2": 0.41, "asymmetry": 0.0, "isotope": "43Ca", "quadrupole_coupling_size_MHz": 0.404, "highest_NQR_line_MHz": 0.087}, "Se1": {"Vzz_1e21_V_per_m2": -2.54, "asymmetry": 0.0}, "Se2": {"Vzz_1e21_V_per_m2": 0.44, "asymmetry": 0.0}}}, "structure": {"cell": {"a": 4.334, "c": 10.692}, "sites": [["Ba", "1a", 0, 0, 0], ["Ca", "2d", "1/3", "2/3", 0.3449], ["Se", "1b", 0, 0, 0.5], ["Se", "2d", "1/3", "2/3", 0.8091]], "relaxed_in": "r²SCAN+rVV10", "starting_structure": "a calculated one from the Open Quantum Materials Database"}, "ground_state": {"method": "r²SCAN+rVV10", "program": "dft", "energy_above_hull_meV_per_atom": 37, "magnetic_order": "none"}, "run_times": {"this_property": ["r²SCAN+rVV10 single point with electric field gradients (6 atoms, 243 k-points): 11 s on 4 vCPUs (AMD EPYC)."]}}